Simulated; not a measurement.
{"formula": "NiPdPtCu", "space_group": "I-4m2", "property": "Bader charges", "method": {"name": "r²SCAN, with Bader's analysis of the density", "program": "our DFT code", "known_error": "In our tests on over 100 crystals, our DFT code's and VASP's mean charges of an element differed by 0.01 e in the median, and by about 0.3 e at most, in perchlorates, where our DFT code's match a calculation with all the electrons."}, "notes": ["A Bader charge is not an oxidation state: in a salt it's usually smaller, and in an alloy it also counts how the atoms share the space.", "Our own script averages the atoms' charges, and gives any maximum of the density on a bond between two like atoms of a non-metal or metalloid to those atoms.", "Electrons between the atoms, as in an electride, count as an atom's unless the density has a maximum there.", "The values leave out spin–orbit coupling.", "The remaining notes are on the crystal's structure and ground state.", "r²SCAN can give a metal moments that are too large, or that the real one lacks, and can choose the wrong order."], "structure": {"cell": {"a": 3.881, "c": 7.006}, "sites": [["Ni", "2a", 0, 0, 0], ["Pd", "2c", 0, 0.5, 0.25], ["Pt", "2d", 0, 0.5, 0.75], ["Cu", "2b", 0, 0, 0.5]], "relaxed_in": "r²SCAN", "starting_structure": "a calculated one from the Alexandria database"}, "values": {"mean_charges_e": {"Ni": 0.4, "Pd": -0.17, "Pt": -0.55, "Cu": 0.32}, "mean_basin_volumes_Å3": {"Ni": 10.4, "Pd": 14.7, "Pt": 17.4, "Cu": 10.3}}, "ground_state": {"method": "r²SCAN", "program": "our DFT code", "energy_above_hull_meV_per_atom": 25, "magnetic_order": "ferromagnetic"}, "notes_on_the_results": {"notes": ["The remaining notes are on the crystal's structure and ground state.", "The crystal's relaxation began in space group F-43m with 4 atoms in the primitive cell, and didn't keep that symmetry."]}, "run_times": {"this_property": ["Our DFT code, r²SCAN single point with Bader charges (8 atoms, 810 k-points, spin-polarised): 84 s on 4 vCPUs (AMD EPYC)."]}}